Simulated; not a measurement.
{"formula": "SiS2", "space_group": "Ibam", "property": "self-trapping of a carrier as a small polaron", "of": {"carrier": "hole"}, "method": {"name": "r²SCAN+rVV10 supercell at one k-point, searched from several distortions in PBEsol, with the carrier's self-interaction avoided by taking its energy from an orbital of the distorted, neutral cell and its forces from a run with a twentieth of it", "program": "VASP 6.6.1, with our DFT code for the permittivities", "known_error": "In 34 cases in oxides and halides, of which only three were free holes, it agreed with measurement on whether a carrier traps itself."}, "notes": ["A starting distortion around a single atom was calculated for S, and for no other element.", "The remaining notes are on the crystal's structure and ground state.", "The crystal lies 7 meV per atom above another structure of this formula, one from the Materials Project in space group P2_1/c, whose strongest bonds, judged by their lengths, form layers.", "A real form can lie above another if it is made at high pressure or temperature. DFT can also misrank two forms, as r²SCAN puts rutile above anatase, and hcp Co above bcc.", "The gap in r²SCAN+rVV10 is typically 20 to 30% too narrow, by our tests."], "values": {"trapping_energy_eV": 0.0}, "structure": {"cell": {"a": 5.537, "b": 9.543, "c": 5.524}, "sites": [["Si", "4a", 0, 0, 0.25], ["S", "8j", 0.211, 0.1184, 0]], "relaxed_in": "r²SCAN+rVV10", "starting_structure": "a measured one from the Crystallography Open Database"}, "ground_state": {"method": "r²SCAN+rVV10", "program": "our DFT code", "energy_above_hull_meV_per_atom": 7, "magnetic_order": "none"}, "notes_on_the_results": {"notes": ["The supercell has 48 atoms, and its images lie 11.0 Å apart. In that cell, at one mean-value k-point, away from Γ, VASP relaxed three starting distortions with PBEsol, in which none bound the hole, and then the likeliest of them with r²SCAN+rVV10. In r²SCAN+rVV10, at that k-point, the undistorted cell's highest filled orbital is 100% on S, counting only what lies within spheres about the atoms.", "No self-trapped hole was found. From the likeliest starting structure it spread too far to count as localised in both functionals, even when the forces that it exerts on the atoms were artificially increased. So the trapping energy is given as 0. A large polaron, wider than the cell, isn't ruled out."]}, "run_times": {"this_property": ["Our DFT code, r²SCAN single point, 2 runs (6 atoms): 6 s (72 k-points) and 8 s (245 k-points) on 4 vCPUs (AMD EPYC).", "Our DFT code, r²SCAN single point with band energies, 2 runs (6 atoms, 72 k-points): 6 s (bands at 18 k-points) and 11 s (bands at 97 k-points) on 4 vCPUs (AMD EPYC).", "Our DFT code, r²SCAN DFPT Γ-point phonons, permittivity and Born charges with their ground state (6 atoms, 72 k-points, further k-points of its own for the field's response): 10 s on 16 vCPUs (AMD EPYC).", "pydefect, finite-size charge corrections, 4 runs: 3 s each on 4 vCPUs (AMD EPYC), summing to 12 s."]}}